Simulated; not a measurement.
{"formula": "HfZrSi2", "space_group": "P2_1/m", "property": "optical response and colour of a metal", "method": {"name": "r²SCAN", "program": "dft", "known_error": "In our tests on 21 metals, its reflectance near 633 nm missed the measured one by 4 percentage points in the median, but by 19 to 28 in copper, TiN and AuAl₂, and in an earlier test by 38 in VN."}, "notes": ["The spectrum is that of independent particles, without local fields or spin–orbit coupling. The free electrons' damping isn't calculated, but taken as 0.1 eV. The transitions between bands are smeared by 0.1 eV, and their lifetimes, which would smooth peaks and dips, are left out.", "A reflectance is a flat surface's at normal incidence, and the colour is that of its mirror reflection in daylight. They and ε are means over polarisations. The film is free-standing and has that mean ε, and the sunlight is AM1.5G. The sphere is far smaller than the wavelength, and a value for a range is a mean over photon energy.", "The lowest plasmon is taken as the first energy at which ε₁ rises through zero with an ε₂ under 2, or under 5 if that zero is sharp. The strongest peak of energy loss can lie far higher. Over 8 eV ε₁ often grazes zero, so the plasmon can be many eV wide, and another zero could have counted. Its energy hasn't been tested against measurement."], "values": {"unscreened_plasma_energy_of_free_electrons_eV": 2.93, "polarisation_of_plasmon_and_onset": "none, as they are those of the mean ε", "lowest_plasmon_eV": 18.47, "interband_onset_eV": null, "reflectance_percent": {"450 nm": 44, "550 nm": 48, "633 nm": 53, "650 nm": 53}, "permittivity_at_633_nm": {"ε1": 0.75, "ε2": 20}, "interband_ε2": {"0.5 eV": 61, "0.75 eV": 48, "1 eV": 39, "1.25 eV": 31, "1.5 eV": 26, "2 eV": 19, "3 eV": 15, "5 eV": 12}, "colour_CIELAB": {"L*": 75, "a*": 2, "b*": 5, "C*": 6}, "sunlight_absorbed_by_an_opaque_piece_percent": 45, "daylight_through_a_10_nm_film_percent": 27, "width_of_hyperbolic_range_eV": 0.0, "absorption_of_a_small_sphere_in_water_um2_per_um3": {"400 to 700 nm": 14, "700 to 1350 nm": 4.9}, "mean_interband_ε2_from_800_to_2500_nm": 40}, "structure": {"cell": {"a": 5.271, "b": 3.784, "c": 6.936, "beta": 90.24}, "sites": [["Hf", "2e", 0.1247, 0.25, 0.3252], ["Zr", "2e", 0.3739, 0.25, 0.8236], ["Si", "2e", 0.6391, 0.25, 0.458], ["Si", "2e", 0.8628, 0.25, 0.9563]], "relaxed_in": "r²SCAN", "starting_structure": "a calculated one from the Open Quantum Materials Database"}, "ground_state": {"method": "r²SCAN", "program": "dft", "energy_above_hull_meV_per_atom": 2, "magnetic_order": "none"}, "notes_on_the_results": {"notes": ["The mean ε₁ first rises through zero at 0.40 eV, but with an ε₂ of 75 that is too damped to count as a plasmon. The lowest zero that is sharp, or has little loss, is the plasmon at 18.47 eV.", "The mean ε₂ of the transitions between bands is already over 1 at 0.3 eV, the lowest energy that is looked at, so no onset is given. A clear window, in which it stays under 1 just above the plasmon, is looked for only where the plasmon lies under 5 eV.", "At 633 nm, by axis, ε is −0.26 + 19i along b, 1.2 + 20i at 36° from c and 1.3 + 20i at 36° from a.", "The absorption of a small sphere of it in water has no strong, clear peak between 0.5 and 5 eV, but rises to 43 μm² per μm³ by 5 eV. The sphere's plasmon needs ε₁ near −3.5 and a small ε₂.", "From 1.10 eV to 2.01 eV, ε₁ is negative for one polarisation and positive for another, and that is the widest of several such stretches. But to count as hyperbolic it has to be larger in size than ε₂ in both, and no such range is 0.05 eV wide. Within that stretch it comes nearest at 1.36 eV, where ε is −2.6 + 30i along b and 5.3 + 29i at 5° from c."]}, "run_times": {"this_property": ["r²SCAN single point with independent-particle optics (8 atoms, 420 k-points, 210-point k-mesh for the optics, 110 bands, k·p interpolation between the k-points): 1.9 min on 4 vCPUs (Intel Xeon)."]}}